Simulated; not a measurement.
{"formula": "Pb2(HF2)(PF6)F2", "space_group": "P-1", "property": "phonon spectrum", "method": {"name": "harmonic phonons by finite displacements in r²SCAN+rVV10", "program": "Our DFT code for the forces and phonopy 4.13 for the interpolation, with our own scripts for the force constants and sums", "known_error": "In our tests of r²SCAN, 11 of 136 crystals with a measured structure had an imaginary mode, and in 7 crystals whose lowest mode was at 20i to 73i cm⁻¹, VASP's lay within 9 cm⁻¹ of it."}, "notes": ["The force constants are from frozen waves at 8 distinct wavevectors, on a superlattice that is at least 9 Å across.", "The LO–TO splitting is from Born charges and ε∞ found by perturbation theory in our DFT code with r²SCAN.", "The optical frequencies at Γ are without the shift of the longitudinal modes.", "The zone's boundary is listed only where a wave doubles the cell.", "The dispersion's lines are in the reciprocal axes of the conventional cell, and run from Γ up to the wave that doubles the primitive cell. A point with * is interpolated, which is least sure for the lowest branches, and can make a real mode imaginary. At ζ = 0 the longitudinal modes have their shift for that direction. On a superlattice under 10 Å across, a low mode with * can be off by half or more, as one was in our test of HfVGe.", "A negative frequency is an imaginary one.", "Wavevectors q are in the reciprocal axes of the conventional cell.", "The vibrations are calculated without spin–orbit coupling, which can shift them with such heavy atoms.", "The remaining notes are on the crystal's structure and ground state.", "Without spin–orbit coupling, the gap in r²SCAN+rVV10 of a halide of Tl or Pb is typically about 10% too narrow.", "With spin–orbit coupling a gap in r²SCAN+rVV10 is usually too narrow, so it needn't be nearer the real one than the gap without."], "caution": "Some of these results are doubtful; see the notes after them.", "values": {"has_imaginary_modes": true, "most_imaginary_frequency_cm-1": -23, "most_imaginary_at": "q = (0, 1/2, 0)", "highest_frequency_cm-1": 1622, "optical_frequencies_at_gamma_cm-1": [49, 56, 56, 62, 77, 78, 84, 94, 100, 105, 134, 142, 151, 165, 185, 223, 223, 291, 310, 310, 310, 316, 319, 464, 466, 472, 534, 546, 554, 558, 558, 652, 735, 788, 805, 828, 1104, 1285, 1473], "highest_longitudinal_frequency_at_gamma_cm-1": 1622, "frequencies_at_zone_boundary_cm-1": {"q = (0, 1/2, 0)": [-23, 34, 49, 54, 60, 64, 67, 78, 92, 97, 99, 103, 114, 114, 143, 160, 162, 201, 252, 276, 291, 305, 310, 315, 323, 334, 460, 467, 470, 534, 550, 554, 562, 566, 648, 734, 791, 810, 879, 1099, 1292, 1326], "q = (1/2, 1/2, 1/2)": [-13, 48, 51, 60, 67, 73, 82, 89, 98, 107, 108, 108, 119, 127, 149, 172, 181, 236, 244, 252, 261, 306, 307, 319, 347, 354, 457, 461, 470, 544, 548, 558, 559, 576, 648, 733, 805, 827, 832, 1100, 1294, 1339], "q = (1/2, 1/2, 0)": [-7, 45, 51, 64, 66, 74, 83, 86, 98, 107, 110, 112, 118, 130, 145, 172, 181, 237, 244, 252, 261, 305, 307, 319, 349, 353, 457, 461, 470, 544, 548, 558, 559, 576, 648, 733, 805, 827, 833, 1100, 1294, 1338], "q = (0, 1/2, 1/2)": [22, 34, 47, 56, 61, 64, 66, 77, 90, 92, 99, 102, 113, 113, 143, 159, 161, 199, 252, 276, 291, 306, 311, 311, 319, 343, 460, 467, 470, 534, 551, 554, 561, 567, 648, 734, 791, 815, 869, 1099, 1293, 1326], "q = (0, 0, 1/2)": [27, 30, 39, 47, 48, 59, 65, 77, 85, 87, 96, 101, 106, 136, 142, 152, 166, 190, 223, 224, 289, 308, 310, 314, 321, 355, 464, 466, 472, 534, 546, 554, 558, 564, 652, 735, 788, 805, 908, 1104, 1285, 1568], "q = (1/2, 0, 1/2)": [33, 45, 53, 59, 59, 63, 71, 84, 94, 105, 106, 111, 121, 125, 138, 162, 185, 221, 222, 242, 245, 305, 312, 317, 330, 351, 457, 467, 471, 542, 547, 557, 558, 566, 653, 733, 788, 817, 859, 1106, 1285, 1507], "q = (1/2, 0, 0)": [34, 50, 54, 58, 59, 63, 78, 86, 87, 104, 105, 117, 120, 122, 142, 162, 182, 221, 222, 240, 246, 305, 312, 316, 328, 354, 457, 467, 470, 542, 549, 556, 557, 564, 651, 733, 789, 818, 871, 1106, 1285, 1491]}, "dispersion_cm-1": {"(ζ, 0, 0)": {"ζ = 0": [0, 0, 0, 49, 56, 58, 69, 78, 78, 89, 94, 100, 105, 134, 148, 151, 185, 222, 223, 267, 291, 310, 310, 312, 318, 328, 464, 466, 472, 539, 549, 554, 558, 558, 652, 735, 801, 824, 846, 1113, 1285, 1505], "ζ = 1/4*": [22, 32, 49, 52, 65, 66, 75, 82, 88, 90, 99, 103, 113, 123, 143, 158, 184, 221, 223, 253, 272, 308, 309, 315, 319, 345, 461, 467, 469, 540, 548, 555, 558, 564, 652, 734, 795, 822, 858, 1110, 1285, 1500], "ζ = 1/2": [34, 50, 54, 58, 59, 63, 78, 86, 87, 104, 105, 117, 120, 122, 142, 162, 182, 221, 222, 240, 246, 305, 312, 316, 328, 354, 457, 467, 470, 542, 549, 556, 557, 564, 651, 733, 789, 818, 871, 1106, 1285, 1491]}, "(0, ζ, 0)": {"ζ = 0": [0, 0, 0, 49, 56, 58, 73, 77, 78, 84, 94, 100, 105, 134, 151, 157, 185, 191, 223, 272, 291, 310, 310, 311, 316, 321, 464, 466, 472, 535, 550, 554, 558, 562, 652, 735, 789, 828, 859, 1104, 1292, 1477], "ζ = 1/4*": [22, 22, 37, 55, 59, 63, 67, 75, 80, 94, 97, 99, 107, 127, 151, 158, 172, 196, 239, 275, 291, 308, 310, 314, 318, 326, 463, 466, 471, 534, 549, 556, 560, 562, 649, 735, 790, 819, 869, 1102, 1295, 1399], "ζ = 1/2": [-23, 34, 49, 54, 60, 64, 67, 78, 92, 97, 99, 103, 114, 114, 143, 160, 162, 201, 252, 276, 291, 305, 310, 315, 323, 334, 460, 467, 470, 534, 550, 554, 562, 566, 648, 734, 791, 810, 879, 1099, 1292, 1326]}, "(0, 0, ζ)": {"ζ = 0": [0, 0, 0, 49, 56, 57, 62, 78, 83, 94, 100, 105, 113, 134, 142, 151, 166, 189, 223, 223, 291, 310, 310, 313, 318, 355, 464, 466, 472, 534, 546, 554, 558, 564, 652, 735, 788, 805, 907, 1104, 1285, 1568], "ζ = 1/4*": [17, 19, 31, 46, 52, 58, 63, 77, 84, 93, 99, 103, 108, 135, 142, 152, 166, 189, 223, 223, 290, 309, 310, 313, 320, 355, 464, 466, 472, 534, 546, 554, 558, 564, 652, 735, 788, 805, 907, 1104, 1285, 1568], "ζ = 1/2": [27, 30, 39, 47, 48, 59, 65, 77, 85, 87, 96, 101, 106, 136, 142, 152, 166, 190, 223, 224, 289, 308, 310, 314, 321, 355, 464, 466, 472, 534, 546, 554, 558, 564, 652, 735, 788, 805, 908, 1104, 1285, 1568]}}, "density_of_states": {"bin_width_cm-1": 100, "percent_of_modes": [24, 17, 9, 12, 7, 12, 2, 4, 6, 0, 0, 2, 2, 1, 1, 0, 0], "percent_imaginary": 0.2}, "mean_frequency_cm-1": null, "zero_point_energy_meV_per_atom": null, "vibrational_entropy_J_per_K_mol_atoms": null, "isochoric_heat_capacity_J_per_K_mol_atoms": null}, "structure": {"cell": {"a": 4.527, "b": 4.704, "c": 8.717, "alpha": 86.41, "beta": 76.56, "gamma": 81.91}, "sites": [["Pb", "2i", 0.3289, 0.5304, 0.3093], ["P", "1a", 0, 0, 0], ["H", "1f", 0.5, 0, 0.5], ["F", "2i", 0.073, 0.1007, 0.1599], ["F", "2i", 0.1565, 0.2634, 0.9011], ["F", "2i", 0.2126, 0.5209, 0.5842], ["F", "2i", 0.3253, 0.797, 0.963], ["F", "2i", 0.392, 0.0253, 0.3936]], "relaxed_in": "r²SCAN+rVV10", "starting_structure": "a calculated one from the Materials Project"}, "ground_state": {"method": "r²SCAN+rVV10", "program": "our DFT code", "energy_above_hull_meV_per_atom": 0, "magnetic_order": "none"}, "notes_on_the_results": {"notes": ["There are imaginary modes at 3 of the 8 wavevectors that were calculated. The lowest calculated mode is 23i cm⁻¹ at q = (0, 1/2, 0). It has 92% of its kinetic energy on Pb, and moves the atoms mostly along b. H moves furthest. So the crystal would probably distort at 0 K, unless zero-point motion prevents it. Heat can make such a structure stable, which harmonic phonons can't show.", "The sums over the modes don't count as values, since they need every mode to be real. With every imaginary mode, which is 0.2% of all, taken as a real one of the same size, the sums over the zone give a mean frequency of 381 cm⁻¹, a zero-point energy of 70.8 meV per atom, and at 298 K an entropy of 25.6 and a heat capacity of 18.5 J/(K·mol of atoms). The lowest gap in the spectrum runs from 293 to 304 cm⁻¹."]}, "run_times": {"this_property": ["Our DFT code, r²SCAN+rVV10 single point, 49 runs (14 atoms, 64 k-points): 11 to 14 s each on 4 vCPUs (AMD EPYC), summing to 10 min.", "Our DFT code, r²SCAN+rVV10 single point, 158 runs (28 atoms, 32 k-points): 8 to 13 s each on 16 vCPUs (AMD EPYC), summing to 27 min.", "Our DFT code, r²SCAN DFPT permittivity and Born charges with their ground state (14 atoms, 60 k-points, further k-points of its own for the field's response): 15 s on 16 vCPUs (AMD EPYC).", "phonopy, phonon spectrum and thermal properties from given force constants (14 atoms): 18 s on 4 vCPUs (Intel Xeon).", "phonopy, phonon density of states from given force constants (14 atoms): 8 s on 4 vCPUs (Intel Xeon).", "phonopy, phonon dispersion from given force constants (14 atoms): 2 s on 4 vCPUs (Intel Xeon).", "Together these used 8.0 vCPU-hours."]}}